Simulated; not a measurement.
{"formula": "Pt2TiIn", "space_group": "Pmmn", "property": "Bader charges", "method": {"name": "r²SCAN, with Bader's analysis of the density", "program": "our DFT code", "known_error": "In our tests on over 100 crystals, our DFT code's and VASP's mean charges of an element differed by 0.01 e in the median, and by about 0.3 e at most, in perchlorates, where our DFT code's match a calculation with all the electrons."}, "notes": ["A Bader charge is not an oxidation state: in a salt it's usually smaller, and in an alloy it also counts how the atoms share the space.", "Our own script averages the atoms' charges, and gives any maximum of the density on a bond between two like atoms of a non-metal or metalloid to those atoms.", "Electrons between the atoms, as in an electride, count as an atom's unless the density has a maximum there.", "The values leave out spin–orbit coupling."], "values": {"mean_charges_e": {"Pt": -1.11, "Ti": 1.55, "In": 0.66}, "mean_basin_volumes_Å3": {"Pt": 20.6, "Ti": 9.7, "In": 14.8}}, "structure": {"origin_choice": 2, "cell": {"a": 4.751, "b": 5.7, "c": 4.849}, "sites": [["Pt", "4e", 0.25, 0.5008, 0.1939], ["Ti", "2a", 0.25, 0.25, 0.7088], ["In", "2b", 0.25, 0.75, 0.6934]], "relaxed_in": "r²SCAN", "starting_structure": "a calculated one from the Alexandria database"}, "ground_state": {"method": "r²SCAN", "program": "our DFT code", "energy_above_hull_meV_per_atom": 70, "magnetic_order": "none"}, "run_times": {"this_property": ["Our DFT code, r²SCAN single point with Bader charges (8 atoms, 672 k-points): 57 s on 4 vCPUs (Intel Xeon)."]}}